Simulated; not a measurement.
{"formula": "AlTi4N3", "space_group": "P6_3/mmc", "property": "relaxed structure and ground state", "method": {"name": "PBE0", "program": "dft", "in_general": "The crystal is relaxed with density functional theory in a plane-wave PAW code, using PBE0, a hybrid functional with a quarter of exact exchange, with spin. DFT starts from a learned potential's guess (PET-MAD or PET-OMat) where that lies near the starting structure, and from the starting structure too where the guess goes far. A few collinear magnetic orders are tried wherever a moment survives, and the relaxation keeps the starting symmetry unless such an order lowers it. All this is at 0 K, for perfectly ordered crystals, without zero-point energy, spin–orbit coupling, a Hubbard U or long-range dispersion forces. Here r²SCAN relaxes each crystal first and searches its magnetic orders. PBE0 then relaxes it again on a coarser k-mesh, and its energy is corrected to the usual mesh by the change that r²SCAN shows between the two. In HSE06, where we tested it, that leaves an error of about 2 meV per atom in an insulator, and up to 20 in a metal. Where both functionals give a crystal no moments and a gap of over 0.15 eV, and r²SCAN shows that the coarser mesh displaces its structure, that is corrected in the same way."}, "notes": ["PBE0 began from r²SCAN's result, and ran on a coarser k-mesh. Its energy is corrected to the usual mesh by the change that r²SCAN shows between the two, which in a metal leaves it uncertain by 5 to 20 meV per atom."], "structure": {"cell": {"a": 2.963, "c": 23.258}, "sites": [["Al", "2c", "1/3", "2/3", 0.25], ["Ti", "4e", 0, 0, 0.1544], ["Ti", "4f", "1/3", "2/3", 0.054], ["N", "2a", 0, 0, 0], ["N", "4f", "1/3", "2/3", 0.6051]], "relaxed_in": "PBE0", "starting_structure": "a measured one from the Crystallography Open Database", "before_relaxation": {"space_group": "P6_3/mmc", "cell": {"a": 2.991, "c": 23.396}, "sites": [["Al", "2c", "1/3", "2/3", 0.25], ["Ti", "4e", 0, 0, 0.1547], ["Ti", "4f", "1/3", "2/3", 0.0542], ["N", "2a", 0, 0, 0], ["N", "4f", "1/3", "2/3", 0.605]]}}, "values": {"volume_Å3_per_atom": 11.06, "density_g_per_cm3": 4.89, "band_gap_eV": 0.0, "magnetic_order": "none"}, "measured": ["Measured at an unlisted temperature: a = 2.991 Å and c = 23.396 Å (Rawn et al., Materials Research Bulletin 35, 1785, 2000; COD 1526338). The relaxed volume is 2.4% smaller. In the measured cell, the relaxed fractional coordinates put every atom within 0.01 Å of its measured place."], "notes_on_the_results": {"notes": ["Relaxed AlTi₄N₃: space group P6_3/mmc, 16 atoms in the primitive cell, 11.06 Å³ per atom, 4.89 g/cm³", "Neighbours: Al has 6 Ti at 2.81 Å and 6 Al at 2.96 Å [anticuboctahedron]. Ti1 has 3 N at 2.06 Å, 3 Al at 2.81 Å and 9 Ti (3 at 2.89 and 6 at 2.96 Å). Ti2 has 6 N (3 at 2.08 and 3 at 2.12 Å) and 12 Ti (3 at 2.89, 6 at 2.96 and 3 at 3.04 Å) [TiN₆ octahedron]. N1 has 6 Ti at 2.12 Å. N2 has 6 Ti (3 at 2.06 and 3 at 2.08 Å).", "Formation energy: −1.575 eV per atom, from fcc Al (space group Fm-3m), ω-Ti (space group P6/mmm; PBE0 puts this form 12 meV per atom lower than hcp Ti) and N₂ molecules.", "Magnetism: no moments. No lower state with moments came from a search in r²SCAN, or from a start with high spins in PBE0.", "r²SCAN had relaxed the crystal to 11.25 Å³ per atom.", "Band gap (PBE0): none, so it is a metal."]}, "run_times": {"this_calculation": ["r²SCAN single point, 5 runs (16 atoms): from 5 s (162 k-points) to 38 s (288 k-points, spin-polarised, light settings) on 4 vCPUs (AMD EPYC), summing to 96 s.", "r²SCAN single point, 2 runs (16 atoms, 867 k-points): 5 s each on 16 vCPUs (AMD EPYC).", "r²SCAN relaxation (16 atoms, 294 k-points, 6 steps): 21 s on 16 vCPUs (AMD EPYC).", "PBE0 single point, 4 runs (16 atoms, 162 k-points): from 90 s to 4.9 min (spin-polarised) on 16 vCPUs (AMD EPYC), summing to 11 min.", "PBEsol+U single point (16 atoms, 25 k-points, spin-polarised): 11 s on 4 vCPUs (AMD EPYC).", "PBE0 relaxation (16 atoms, 162 k-points, 6 steps): 5.6 min on 16 vCPUs (AMD EPYC).", "Together these used 4.7 vCPU-hours."]}}